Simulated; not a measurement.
{"material": "amorphous HfO₂ on InGaP₂", "family": "amorphous insulators on silicon, germanium and other cubic channels", "design": {"channel": "InGaP2", "host": "Hf", "guest": "Hf", "share": 0.3, "nitrogen": 0}, "what": "one periodic stack of amorphous HfO₂ and InGaP₂(001), with two interfaces", "formula": "Ga24Hf42In24O96P40", "method": "A stack is periodic, with two abrupt interfaces on InGaP₂(001), and has no native oxide, interlayer, hydrogen or fixed charge. Both of the channel's faces end in Ga and In. The insulator has just enough extra anions to take the electrons of the faces' cut bonds. The channel is an unstrained, ordered cell of eight atoms, and not a random alloy. The insulator was melted and quenched between the faces by the learned potential PET-MAD, with every mass set to 25 u, under restraints that keep the channel whole, its back bonds free of anions, the anions apart and the film unpolarised. Then r²SCAN relaxed it for up to about eight steps at one k-point, with the channel's inner planes held, and lined up the two sides by the potentials at their atoms. The insulator's edges are medians over 6 cells of the glass alone, which PET-MAD quenched and r²SCAN relaxed. They are from PBE0 with 1/ε∞ of exact exchange, in one snapshot of PET-MAD's zero-point and 300 K vibrations. The channel's edges are HSE06's at r²SCAN's lattice, with the valence edge raised as spin–orbit coupling raises r²SCAN's. The code is our DFT code, but for the channel's lattice and spin–orbit shift and the glass's ε∞, which are VASP's.", "check_against_measurements": {"summary": "This method failed its check, against internal photoemission from one group on 12 channels and photoemission from seven groups on silicon. Between channels, a change in the insulator's conduction edge over the channel's valence edge was 0.68 eV off (root mean square), where 0.5 was allowed and predicting no change gives 0.70. A change of insulator was 0.69 eV off for electrons, against 0.64, and 0.87 for holes, against 0.92. Without silica, both were about twice as far off as predicting no change. Against internal photoemission, the conduction edges of insulators other than silica lay 0.5 eV too low on silicon, on average, and 0.5 eV too high on germanium. Barriers for holes were 0.7 eV too high on average, and Al₂O₃'s and HfO₂'s on silicon 0.9 to 2.3 eV too high. Nine of the alloy channels weren't compared, SiGe among them. The channel's gap, which the barrier for electrons subtracts, is unchecked, as are the density, the permittivity and the bonds.", "properties": {}}, "caveats": ["The potential feels no long-range field, and it sets where the ions near the interface end up, and so the interface's dipole. Melting eight pairs again in r²SCAN moved their mean barriers by up to 0.7 eV, and the standard errors leave that out.", "A stack has a gap if r²SCAN gives it over 0.3 eV at its one k-point. The others are averaged in, and the mean is unsound if they are the majority.", "By our own rule, a cell is partly crystallised if its cations' strongest Bragg peak is over half a perfect crystal's. Glassy ones have 0.15 to 0.4 of it, and some lie between.", "The hybrid's gaps of these glasses can miss those of real films by about 2 eV either way. Silica's is 9.9 eV against a measured 8.9 (Afanas'ev and Stesmans, 2000)."], "this_stack": {"electron_barrier_ev": 2.1, "hole_barrier_ev": 2.392, "r2scan_gap_at_one_k_point_ev": 2.125}, "mean_of_all_stacks": {"electron_barrier_ev": 2.104, "hole_barrier_ev": 2.387, "percent_with_a_gap": 100.0}, "partly_crystallised": false, "strongest_bragg_peak_of_the_cations": 0.254, "mean_atom_of_the_channel_faces": {"bonds_to_insulator_anions": 2.25, "bonds_to_insulator_cations": 0.0, "bonds_along_the_face": 0.0, "share_with_under_four_bonds": 0.0}, "largest_force_left_ev_angstrom": 0.074, "quench_ps": 14.4, "structure_from_learned_potential": {"lattice_angstrom": [[11.355, 0.0, 0.0], [0.0, 11.355, 0.0], [0.0, 0.0, 30.355]], "sites_fractional": [["Ga", 0.0007, 0.0175, 0.4647], ["In", 0.2413, 0.2503, 0.4664], ["Ga", 0.9762, 0.5018, 0.4737], ["In", 0.2851, 0.7738, 0.4748], ["Ga", 0.477, 0.9983, 0.4636], ["In", 0.7744, 0.2825, 0.4633], ["Ga", 0.4897, 0.4959, 0.4605], ["In", 0.7271, 0.7323, 0.4664], ["P", 0.1018, 0.3821, 0.424], ["P", 0.3773, 0.1315, 0.4187], ["P", 0.1149, 0.8693, 0.4278], ["P", 0.384, 0.6385, 0.4187], ["P", 0.6097, 0.3694, 0.4177], ["P", 0.8884, 0.1376, 0.4175], ["P", 0.6115, 0.88, 0.4227], ["P", 0.8862, 0.6325, 0.4221], ["Ga", 0.0035, 0.2562, 0.3724], ["In", 0.2431, 0.9946, 0.3753], ["Ga", 0.0037, 0.7521, 0.3753], ["In", 0.2468, 0.5028, 0.3764], ["Ga", 0.4985, 0.2477, 0.3718], ["In", 0.7511, 0.0033, 0.375], ["Ga", 0.5016, 0.7536, 0.3728], ["In", 0.7503, 0.5014, 0.3744], ["P", 0.1144, 0.125, 0.3273], ["P", 0.3856, 0.375, 0.3273], ["P", 0.1144, 0.625, 0.3273], ["P", 0.3856, 0.875, 0.3273], ["P", 0.6144, 0.125, 0.3273], ["P", 0.8856, 0.375, 0.3273], ["P", 0.6144, 0.625, 0.3273], ["P", 0.8856, 0.875, 0.3273], ["Ga", 0.0, 0.0, 0.2805], ["In", 0.25, 0.25, 0.2805], ["Ga", 0.0, 0.5, 0.2805], ["In", 0.25, 0.75, 0.2805], ["Ga", 0.5, 0.0, 0.2805], ["In", 0.75, 0.25, 0.2805], ["Ga", 0.5, 0.5, 0.2805], ["In", 0.75, 0.75, 0.2805], ["P", 0.1144, 0.375, 0.2338], ["P", 0.3856, 0.125, 0.2338], ["P", 0.1144, 0.875, 0.2338], ["P", 0.3856, 0.625, 0.2338], ["P", 0.6144, 0.375, 0.2338], ["P", 0.8856, 0.125, 0.2338], ["P", 0.6144, 0.875, 0.2338], ["P", 0.8856, 0.625, 0.2338], ["Ga", 0.0, 0.25, 0.187], ["In", 0.25, 0.0, 0.187], ["Ga", 0.0, 0.75, 0.187], ["In", 0.25, 0.5, 0.187], ["Ga", 0.5, 0.25, 0.187], ["In", 0.75, 0.0, 0.187], ["Ga", 0.5, 0.75, 0.187], ["In", 0.75, 0.5, 0.187], ["P", 0.1144, 0.125, 0.1403], ["P", 0.3856, 0.375, 0.1403], ["P", 0.1144, 0.625, 0.1403], ["P", 0.3856, 0.875, 0.1403], ["P", 0.6144, 0.125, 0.1403], ["P", 0.8856, 0.375, 0.1403], ["P", 0.6144, 0.625, 0.1403], ["P", 0.8856, 0.875, 0.1403], ["Ga", 0.0058, 0.0004, 0.0928], ["In", 0.2517, 0.2467, 0.0923], ["Ga", 0.0004, 0.4965, 0.0938], ["In", 0.2577, 0.7446, 0.0926], ["Ga", 0.5078, 0.9925, 0.0946], ["In", 0.7597, 0.2456, 0.09], ["Ga", 0.5024, 0.4987, 0.0921], ["In", 0.7598, 0.7411, 0.093], ["P", 0.1289, 0.386, 0.0446], ["P", 0.3791, 0.1027, 0.0501], ["P", 0.1247, 0.8767, 0.047], ["P", 0.3988, 0.6264, 0.041], ["P", 0.6153, 0.3714, 0.0434], ["P", 0.9098, 0.1317, 0.0408], ["P", 0.6431, 0.8892, 0.0494], ["P", 0.8762, 0.5977, 0.0465], ["Ga", 0.0359, 0.2622, 0.9938], ["In", 0.2816, 0.9641, 0.9927], ["Ga", 0.0046, 0.7331, 0.015], ["In", 0.2533, 0.5125, 0.9923], ["Ga", 0.4964, 0.2285, 0.0083], ["In", 0.797, 0.9907, 0.9926], ["Ga", 0.5328, 0.7616, 0.005], ["In", 0.7004, 0.4983, 0.9822], ["O", 0.9046, 0.059, 0.8456], ["O", 0.0481, 0.9358, 0.6535], ["O", 0.7312, 0.7598, 0.6482], ["O", 0.0706, 0.7145, 0.5992], ["Hf", 0.3696, 0.2607, 0.7139], ["O", 0.3124, 0.6516, 0.529], ["Hf", 0.1785, 0.8467, 0.6169], ["Hf", 0.943, 0.6951, 0.8456], ["O", 0.8062, 0.239, 0.8888], ["Hf", 0.5857, 0.2252, 0.547], ["Hf", 0.5114, 0.0092, 0.8215], ["O", 0.4941, 0.7762, 0.6872], ["Hf", 0.4647, 0.988, 0.5703], ["O", 0.0453, 0.18, 0.6929], ["O", 0.2374, 0.3226, 0.8563], ["O", 0.3488, 0.4303, 0.4832], ["O", 0.653, 0.2985, 0.6056], ["O", 0.0289, 0.67, 0.7863], ["O", 0.5831, 0.1291, 0.9723], ["O", 0.2663, 0.8821, 0.6789], ["O", 0.6837, 0.4068, 0.9158], ["O", 0.7672, 0.0644, 0.6618], ["O", 0.1217, 0.6593, 0.9774], ["O", 0.9894, 0.3161, 0.8553], ["Hf", 0.1492, 0.7313, 0.9187], ["O", 0.5919, 0.6151, 0.5802], ["O", 0.386, 0.5304, 0.7125], ["Hf", 0.1122, 0.2851, 0.8054], ["O", 0.3621, 0.7296, 0.7598], ["O", 0.0656, 0.536, 0.524], ["Hf", 0.4298, 0.5563, 0.7747], ["Hf", 0.8612, 0.8875, 0.6654], ["O", 0.4485, 0.9216, 0.8754], ["Hf", 0.6436, 0.6877, 0.7064], ["O", 0.2217, 0.2884, 0.5348], ["O", 0.0347, 0.412, 0.7719], ["O", 0.8347, 0.4382, 0.4959], ["O", 0.1293, 0.1966, 0.9471], ["O", 0.5561, 0.1845, 0.8132], ["O", 0.8802, 0.0394, 0.9296], ["O", 0.421, 0.1781, 0.5757], ["O", 0.5858, 0.6229, 0.7631], ["Hf", 0.2778, 0.9828, 0.8799], ["Hf", 0.7955, 0.7365, 0.938], ["O", 0.9203, 0.8603, 0.8095], ["O", 0.1352, 0.9086, 0.7606], ["Hf", 0.2428, 0.4728, 0.5344], ["O", 0.364, 0.4611, 0.5812], ["O", 0.6098, 0.5928, 0.4851], ["O", 0.7365, 0.1005, 0.7531], ["O", 0.2566, 0.5833, 0.8051], ["Hf", 0.6014, 0.1521, 0.6499], ["O", 0.6808, 0.9403, 0.8191], ["Hf", 0.6397, 0.2671, 0.8743], ["O", 0.6727, 0.5361, 0.6747], ["O", 0.4203, 0.46, 0.8335], ["O", 0.925, 0.9964, 0.7218], ["O", 0.1276, 0.4284, 0.596], ["Hf", 0.2985, 0.2648, 0.9256], ["Hf", 0.12, 0.0154, 0.708], ["O", 0.2478, 0.3458, 0.6747], ["O", 0.1745, 0.2082, 0.615], ["O", 0.4853, 0.3458, 0.7587], ["O", 0.8876, 0.9768, 0.5054], ["Hf", 0.3328, 0.6865, 0.6932], ["Hf", 0.0796, 0.3264, 0.6543], ["Hf", 0.6498, 0.2564, 0.7599], ["Hf", 0.4196, 0.6909, 0.5792], ["Hf", 0.7762, 0.9647, 0.878], ["O", 0.8419, 0.5559, 0.7458], ["O", 0.7022, 0.3526, 0.8166], ["O", 0.8953, 0.3081, 0.6556], ["Hf", 0.0077, 0.556, 0.5956], ["O", 0.4661, 0.9476, 0.7646], ["O", 0.0954, 0.605, 0.8707], ["O", 0.2877, 0.096, 0.7082], ["O", 0.3494, 0.098, 0.8333], ["O", 0.4839, 0.0107, 0.6402], ["Hf", 0.748, 0.4057, 0.645], ["O", 0.9426, 0.3197, 0.948], ["O", 0.0733, 0.1284, 0.7791], ["O", 0.1132, 0.1159, 0.4905], ["O", 0.9398, 0.7445, 0.6887], ["O", 0.4549, 0.277, 0.6535], ["O", 0.8646, 0.5341, 0.8475], ["Hf", 0.1961, 0.7414, 0.7832], ["Hf", 0.1184, 0.1335, 0.5579], ["Hf", 0.4212, 0.9667, 0.702], ["O", 0.1799, 0.8567, 0.8421], ["O", 0.5151, 0.1344, 0.7132], ["O", 0.3792, 0.31, 0.9791], ["Hf", 0.2601, 0.5208, 0.8677], ["O", 0.6432, 0.6747, 0.9703], ["O", 0.7402, 0.8379, 0.724], ["Hf", 0.529, 0.9996, 0.9346], ["O", 0.8286, 0.5044, 0.592], ["O", 0.9538, 0.1484, 0.5745], ["O", 0.8424, 0.5643, 0.9394], ["O", 0.69, 0.9048, 0.9381], ["Hf", 0.8207, 0.0533, 0.5572], ["O", 0.8848, 0.8204, 0.985], ["O", 0.1234, 0.0816, 0.8689], ["O", 0.78, 0.7795, 0.8741], ["O", 0.7458, 0.1893, 0.5207], ["O", 0.8318, 0.2963, 0.7509], ["O", 0.2421, 0.4377, 0.9299], ["O", 0.9783, 0.7718, 0.9044], ["Hf", 0.7966, 0.9412, 0.7696], ["O", 0.3526, 0.0802, 0.9321], ["Hf", 0.7006, 0.5174, 0.5372], ["O", 0.3493, 0.8568, 0.5874], ["Hf", 0.8644, 0.4345, 0.7897], ["O", 0.8294, 0.9016, 0.5952], ["Hf", 0.9767, 0.1671, 0.9002], ["O", 0.5301, 0.0791, 0.5119], ["O", 0.0155, 0.507, 0.663], ["O", 0.4573, 0.2729, 0.8876], ["Hf", 0.9981, 0.6119, 0.7198], ["O", 0.3042, 0.6593, 0.9017], ["O", 0.2705, 0.2857, 0.7717], ["O", 0.6881, 0.2751, 0.6906], ["O", 0.4469, 0.876, 0.9733], ["O", 0.1595, 0.9726, 0.5722], ["Hf", 0.328, 0.3062, 0.6098], ["Hf", 0.8625, 0.172, 0.7031], ["O", 0.64, 0.0745, 0.5852], ["Hf", 0.7094, 0.7666, 0.5847], ["O", 0.5614, 0.8376, 0.565], ["Hf", 0.0546, 0.9854, 0.8169], ["O", 0.6302, 0.0778, 0.8832], ["O", 0.7832, 0.6884, 0.5315], ["O", 0.1676, 0.6759, 0.7189], ["O", 0.3837, 0.91, 0.501], ["Hf", 0.3958, 0.284, 0.8214], ["O", 0.3058, 0.6714, 0.6277], ["Hf", 0.861, 0.4138, 0.9009], ["O", 0.59, 0.3866, 0.5224], ["O", 0.2077, 0.8952, 0.9335]]}, "structure_after_r2scan": {"lattice_angstrom": [[11.355, 0.0, 0.0], [0.0, 11.355, 0.0], [0.0, 0.0, 30.355]], "sites_fractional": [["Ga", 0.9962, 0.0144, 0.4656], ["In", 0.2367, 0.2477, 0.4682], ["Ga", 0.9717, 0.4994, 0.4748], ["In", 0.2812, 0.7709, 0.4757], ["Ga", 0.4724, 0.9952, 0.4643], ["In", 0.7702, 0.2795, 0.4645], ["Ga", 0.4855, 0.4915, 0.4623], ["In", 0.7228, 0.7281, 0.467], ["P", 0.0987, 0.3796, 0.4249], ["P", 0.3746, 0.1314, 0.4195], ["P", 0.1118, 0.8668, 0.4284], ["P", 0.3819, 0.6364, 0.4196], ["P", 0.6069, 0.3671, 0.4185], ["P", 0.8858, 0.1363, 0.4181], ["P", 0.6083, 0.8772, 0.4233], ["P", 0.884, 0.6316, 0.4228], ["Ga", 0.0019, 0.2545, 0.3727], ["In", 0.2415, 0.9931, 0.376], ["Ga", 0.002, 0.7506, 0.3753], ["In", 0.2448, 0.5004, 0.377], ["Ga", 0.4968, 0.2462, 0.3719], ["In", 0.7489, 0.0009, 0.3755], ["Ga", 0.4996, 0.7514, 0.3731], ["In", 0.7486, 0.4994, 0.375], ["P", 0.1144, 0.125, 0.3273], ["P", 0.3856, 0.375, 0.3273], ["P", 0.1144, 0.625, 0.3273], ["P", 0.3856, 0.875, 0.3273], ["P", 0.6144, 0.125, 0.3273], ["P", 0.8856, 0.375, 0.3273], ["P", 0.6144, 0.625, 0.3273], ["P", 0.8856, 0.875, 0.3273], ["Ga", 0.0, 0.0, 0.2805], ["In", 0.25, 0.25, 0.2805], ["Ga", 0.0, 0.5, 0.2805], ["In", 0.25, 0.75, 0.2805], ["Ga", 0.5, 0.0, 0.2805], ["In", 0.75, 0.25, 0.2805], ["Ga", 0.5, 0.5, 0.2805], ["In", 0.75, 0.75, 0.2805], ["P", 0.1144, 0.375, 0.2338], ["P", 0.3856, 0.125, 0.2338], ["P", 0.1144, 0.875, 0.2338], ["P", 0.3856, 0.625, 0.2338], ["P", 0.6144, 0.375, 0.2338], ["P", 0.8856, 0.125, 0.2338], ["P", 0.6144, 0.875, 0.2338], ["P", 0.8856, 0.625, 0.2338], ["Ga", 0.0, 0.25, 0.187], ["In", 0.25, 0.0, 0.187], ["Ga", 0.0, 0.75, 0.187], ["In", 0.25, 0.5, 0.187], ["Ga", 0.5, 0.25, 0.187], ["In", 0.75, 0.0, 0.187], ["Ga", 0.5, 0.75, 0.187], ["In", 0.75, 0.5, 0.187], ["P", 0.1144, 0.125, 0.1403], ["P", 0.3856, 0.375, 0.1403], ["P", 0.1144, 0.625, 0.1403], ["P", 0.3856, 0.875, 0.1403], ["P", 0.6144, 0.125, 0.1403], ["P", 0.8856, 0.375, 0.1403], ["P", 0.6144, 0.625, 0.1403], ["P", 0.8856, 0.875, 0.1403], ["Ga", 0.0042, 0.001, 0.0929], ["In", 0.2511, 0.2473, 0.0924], ["Ga", 0.9993, 0.4962, 0.0938], ["In", 0.2557, 0.7457, 0.0925], ["Ga", 0.5066, 0.993, 0.0948], ["In", 0.7585, 0.2457, 0.0901], ["Ga", 0.5007, 0.4985, 0.0923], ["In", 0.7589, 0.7412, 0.0931], ["P", 0.1253, 0.3845, 0.045], ["P", 0.3746, 0.0994, 0.0506], ["P", 0.1196, 0.8751, 0.0472], ["P", 0.394, 0.6243, 0.0417], ["P", 0.6102, 0.3673, 0.0442], ["P", 0.9055, 0.1298, 0.041], ["P", 0.6392, 0.8876, 0.0494], ["P", 0.8711, 0.5933, 0.047], ["Ga", 0.0313, 0.2594, 0.9945], ["In", 0.2741, 0.9632, 0.9928], ["Ga", 0.9984, 0.7299, 0.0156], ["In", 0.2475, 0.5115, 0.9927], ["Ga", 0.4901, 0.2249, 0.0085], ["In", 0.7913, 0.9865, 0.993], ["Ga", 0.5268, 0.7593, 0.0058], ["In", 0.6928, 0.4941, 0.9835], ["O", 0.8958, 0.0542, 0.8471], ["O", 0.0363, 0.9284, 0.6549], ["O", 0.7243, 0.7516, 0.6486], ["O", 0.0594, 0.7088, 0.6012], ["Hf", 0.3606, 0.2554, 0.7149], ["O", 0.3068, 0.6482, 0.5302], ["Hf", 0.1684, 0.8412, 0.618], ["Hf", 0.933, 0.6881, 0.8465], ["O", 0.7973, 0.2326, 0.8916], ["Hf", 0.578, 0.222, 0.5478], ["Hf", 0.5023, 0.0041, 0.822], ["O", 0.4819, 0.77, 0.6863], ["Hf", 0.456, 0.984, 0.5705], ["O", 0.0345, 0.1734, 0.6934], ["O", 0.2295, 0.3184, 0.858], ["O", 0.3438, 0.4266, 0.4848], ["O", 0.6429, 0.2932, 0.6069], ["O", 0.0209, 0.6648, 0.7878], ["O", 0.5749, 0.1261, 0.9718], ["O", 0.2548, 0.8773, 0.6799], ["O", 0.6743, 0.4004, 0.918], ["O", 0.756, 0.0586, 0.6633], ["O", 0.116, 0.6579, 0.9782], ["O", 0.9771, 0.3095, 0.8552], ["Hf", 0.1412, 0.7281, 0.9191], ["O", 0.5845, 0.6106, 0.5812], ["O", 0.3771, 0.5255, 0.7139], ["Hf", 0.1067, 0.2726, 0.8075], ["O", 0.352, 0.726, 0.7595], ["O", 0.0596, 0.5313, 0.5258], ["Hf", 0.4219, 0.5542, 0.7758], ["Hf", 0.8505, 0.8832, 0.6657], ["O", 0.4382, 0.9174, 0.876], ["Hf", 0.6304, 0.685, 0.706], ["O", 0.2162, 0.2842, 0.537], ["O", 0.0329, 0.3993, 0.7738], ["O", 0.8304, 0.4349, 0.4971], ["O", 0.122, 0.1897, 0.9485], ["O", 0.5474, 0.1791, 0.8141], ["O", 0.8724, 0.0325, 0.9306], ["O", 0.4139, 0.1738, 0.577], ["O", 0.5762, 0.6236, 0.7638], ["Hf", 0.2685, 0.9795, 0.8803], ["Hf", 0.7869, 0.7314, 0.9392], ["O", 0.9072, 0.8557, 0.8109], ["O", 0.1243, 0.9019, 0.7616], ["Hf", 0.237, 0.4695, 0.5355], ["O", 0.3549, 0.4571, 0.5831], ["O", 0.6051, 0.5901, 0.4861], ["O", 0.7258, 0.0954, 0.7545], ["O", 0.2515, 0.5821, 0.807], ["Hf", 0.591, 0.1469, 0.6506], ["O", 0.6707, 0.9331, 0.8198], ["Hf", 0.6318, 0.2604, 0.8762], ["O", 0.6646, 0.5303, 0.6771], ["O", 0.4122, 0.4559, 0.8348], ["O", 0.9141, 0.9907, 0.723], ["O", 0.1196, 0.4224, 0.5977], ["Hf", 0.2915, 0.2604, 0.9268], ["Hf", 0.109, 0.0098, 0.7092], ["O", 0.237, 0.3393, 0.6765], ["O", 0.1653, 0.2022, 0.6162], ["O", 0.477, 0.341, 0.76], ["O", 0.8821, 0.9726, 0.5063], ["Hf", 0.3215, 0.6797, 0.6937], ["Hf", 0.0702, 0.3209, 0.6554], ["Hf", 0.6417, 0.2519, 0.7612], ["Hf", 0.412, 0.6893, 0.5807], ["Hf", 0.7677, 0.956, 0.8777], ["O", 0.8388, 0.5446, 0.7499], ["O", 0.6973, 0.3438, 0.819], ["O", 0.8848, 0.3041, 0.6575], ["Hf", 0.9988, 0.5496, 0.5966], ["O", 0.4548, 0.9437, 0.7654], ["O", 0.0876, 0.6005, 0.8715], ["O", 0.2765, 0.0909, 0.7093], ["O", 0.3412, 0.0947, 0.8346], ["O", 0.474, 0.0059, 0.6411], ["Hf", 0.7372, 0.4001, 0.6464], ["O", 0.937, 0.316, 0.9489], ["O", 0.0639, 0.1192, 0.779], ["O", 0.1071, 0.1135, 0.4919], ["O", 0.925, 0.7409, 0.6925], ["O", 0.4441, 0.2716, 0.6546], ["O", 0.8575, 0.5274, 0.8492], ["Hf", 0.1864, 0.7362, 0.7836], ["Hf", 0.1091, 0.1291, 0.5592], ["Hf", 0.4094, 0.9635, 0.7024], ["O", 0.1699, 0.8523, 0.8435], ["O", 0.5043, 0.1289, 0.7141], ["O", 0.3715, 0.3068, 0.9803], ["Hf", 0.2514, 0.5162, 0.8689], ["O", 0.6352, 0.6697, 0.9719], ["O", 0.7231, 0.8357, 0.7239], ["Hf", 0.5209, 0.9946, 0.935], ["O", 0.8194, 0.4988, 0.5936], ["O", 0.9446, 0.1442, 0.5761], ["O", 0.8333, 0.5584, 0.9411], ["O", 0.6816, 0.8986, 0.9382], ["Hf", 0.8127, 0.0494, 0.5574], ["O", 0.8764, 0.8152, 0.9865], ["O", 0.1147, 0.0809, 0.8681], ["O", 0.7709, 0.7706, 0.875], ["O", 0.7392, 0.1867, 0.5219], ["O", 0.8239, 0.2897, 0.7521], ["O", 0.2336, 0.4325, 0.9313], ["O", 0.9681, 0.7645, 0.9058], ["Hf", 0.7848, 0.9352, 0.7694], ["O", 0.3432, 0.0754, 0.9331], ["Hf", 0.6951, 0.5132, 0.5379], ["O", 0.3392, 0.8537, 0.5881], ["Hf", 0.8637, 0.4216, 0.7927], ["O", 0.818, 0.8983, 0.596], ["Hf", 0.967, 0.1614, 0.9015], ["O", 0.5247, 0.0747, 0.5129], ["O", 0.0059, 0.5024, 0.6642], ["O", 0.449, 0.2674, 0.889], ["Hf", 0.987, 0.6067, 0.721], ["O", 0.2956, 0.6517, 0.9047], ["O", 0.2631, 0.2775, 0.7734], ["O", 0.678, 0.2695, 0.6921], ["O", 0.4399, 0.8739, 0.975], ["O", 0.1477, 0.9682, 0.574], ["Hf", 0.3176, 0.3014, 0.6107], ["Hf", 0.8522, 0.1673, 0.704], ["O", 0.6321, 0.0708, 0.5861], ["Hf", 0.7009, 0.761, 0.5853], ["O", 0.5522, 0.8333, 0.567], ["Hf", 0.0441, 0.9786, 0.8175], ["O", 0.6222, 0.071, 0.8837], ["O", 0.7773, 0.6841, 0.5324], ["O", 0.157, 0.6692, 0.7199], ["O", 0.3782, 0.908, 0.5021], ["Hf", 0.3892, 0.2807, 0.8224], ["O", 0.2943, 0.6684, 0.6282], ["Hf", 0.8511, 0.4087, 0.9025], ["O", 0.584, 0.3831, 0.5229], ["O", 0.1994, 0.8916, 0.934]]}, "definitions": "The barrier for holes is the channel's valence edge less the insulator's, and that for electrons is the insulator's conduction edge less the channel's. By our own rule, the glass's valence edge passes over one filled level for every 20 anions, which in oxides usually puts it 0.2 to 0.7 eV under the highest, and with nitrogen can put it further. Its conduction edge passes over up to as many empty levels that are spread over fewer than ten atoms.", "run_times": ["r²SCAN and HSE06 on the channel's crystal in our DFT code (8 atoms): 85 s on 16 vCPUs (Intel Xeon).", "melt, quench and vibrations of the glass with PET-MAD, 6 runs (99 atoms): 858 to 1,550 s each on 4 vCPUs (AMD EPYC, Intel Xeon).", "r²SCAN relaxation of the glass in our DFT code, 6 runs (99 atoms): 121 to 575 s each on 16 vCPUs (AMD EPYC, Intel Xeon).", "levels of the glass in our DFT code, once with HSE06 and twice with dielectric-dependent PBE0, 6 runs (99 atoms): 457 to 883 s each on 16 vCPUs (AMD EPYC, Intel Xeon).", "melt and quench of the insulator on the channel with PET-MAD, 10 runs (226 atoms): 941 to 1,281 s each on 16 vCPUs (AMD EPYC).", "r²SCAN relaxation of the stack in our DFT code, 10 runs (226 atoms): 225 to 646 s each on 16 vCPUs (AMD EPYC, Intel Xeon)."]}